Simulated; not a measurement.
{"film": "amorphous InGaZnO₄ (cooled at 3 K/ps)", "defect": "one H in an oxygen vacancy", "method": "Plane-wave PAW DFT in VASP 6.6.1, with the potentials In_d, Ga_d_GW, Zn, O and H, at 450 eV, in a periodic amorphous cell of about 72 metal atoms, made self-consistent at the one k-point (¼, ¼, ¼). Each run begins with a rough one in PBEsol, which in a charged cell gives a BRMIX warning, as it starts from neutral atoms. Every run is a single point at a structure that r²SCAN relaxed in our DFT code, in a cell that a learned potential had quenched. A defect's structure is a minimum from a search about one site. It needn't be the lowest there, nor its charge the stable one. The cell has one defect for about 100 O, and a uniform background cancels any charge. Its O are matched to the perfect film's by the least movement, which also names any vacant site, and a distance from the defect is from the nearest of that site and its H. r²SCAN and LAK are meta-GGAs, and HSE06 is a screened hybrid. A quadrupole coupling, as NMR sees it, is C_Q = eQV_zz/h, where V_zz is the largest principal value in size of the electric field gradient at the nucleus, with the atoms at rest and no spin. η is that tensor's asymmetry, from 0 to 1, and near 1 the sign of C_Q means little. Q is 2.85783 for ²H, −25.58 for ¹⁷O, 772 for ¹¹⁵In, 107 for ⁷¹Ga and 122 for ⁶⁷Zn, in mb (Pyykkö, Mol. Phys. 116, 1328, 2018), the last good to 8%. The cores are frozen, so their polarisation is left out. The atoms described are any H, any hydroxyl's O, the nearest metal to any H on metal and, where electrons are trapped, the nearby metal or pair of metals whose spheres gain most s electrons in r²SCAN. Beside an H, those must also match the metals that hold the electrons in our DFT code. If that leaves no O or no metal, the most changed one is added, which is that within 4 Å whose 1s level the defect moves most, up or down. In, Ga and Zn count as bonded to O within 2.65, 2.35 and 2.5 Å, and to H within 2.45, 2.2 and 2.25, and H to O within 1.3.", "film's_making": "The film is modelled by 8 cubic, periodic and stoichiometric cells of 168 atoms, with no surface and no hydrogen of their own. A learned potential cooled each from a melt, at 3 K/ps from 1,900 to 700 K, at no pressure. r²SCAN relaxed the cells to zero pressure, though a cube keeps a shear stress of about 1 GPa, and aged them: it put a vacancy (neutral, and +2) or a proton at each O, or a hydride beside each metal atom, relaxed, undid that and relaxed again, and kept any form that was over 0.04 eV lower with no O–O or metal–metal bond. A wider search can still find lower ones. A sputtered or ALD film isn't made so, and its structure may differ.", "known_errors": "Against PySCF's r²SCAN with all electrons in 11 small molecules, the gradients at In, Ga and Zn were on average 10 to 12% too small with the usual potentials, and 2 to 4% with semicore ones, which free the next s and p shells. With either they were about 4% too small at O, and 3% too large at H. In four cells of amorphous InGaZnO₄, semicore potentials raised In's by 10%, Ga's by 9% and Zn's by 4%. No value here is corrected for that. In five defects' cells with the usual potentials, a cutoff of 600 eV or four k-points moved an element's in r²SCAN by under 1% on average. No larger cell was tried, and no second code has repeated a film.", "lab_check": "Against seven measured couplings of Zn, Ga and O in crystalline oxides and hydroxides, r²SCAN's median miss was 20%, which misses our bar of 15%, LAK's 20% and HSE06's 18%. r²SCAN's were 20 to 26% too small at three Ga, 43% at the one Zn, and up to 17% too large at three O. With semicore potentials, which we tried afterwards, its median miss was 18%. We found none at In or H, or in a film.", "series": "Quadrupole couplings: single H atoms in oxygen vacancies in amorphous InGaZnO₄ (cooled at 3 K/ps)", "cell": {"name": "cell 6, site 88", "atoms_with_no_defect": "In24 Ga24 Zn24 O96", "side_Å": 12.9, "film's_density_g/cm³": 5.88}, "charge": "−1", "hydrogen_is": "H on metal", "metals_about_the_vacant_site_in_the_perfect_film": "In2Zn2", "atoms_within_4_Å_of_the_defect_or_described_below,_by_their_numbers_in_this_cell,_xyz_in_Å": "the vacant site: 0.32 0.87 0.43; H 167: 0.00 0.00 0.00; Zn 63: -0.98 -0.28 1.31; In 10: 1.22 1.46 -0.93; In 4: -0.29 2.82 1.06; Zn 65: 2.03 -0.53 1.31; O 76: -0.94 1.34 2.52; O 122: -1.46 -1.25 -1.60; O 96: 1.92 -1.69 -0.24; O 157: 2.93 1.16 0.45; O 163: 0.47 -0.82 2.53; In 20: 0.18 -2.59 -1.22; O 145: -0.62 1.57 -2.47; O 81: -2.28 2.53 0.25; O 158: -2.60 -1.42 1.11; Ga 41: -2.12 2.27 -1.53; O 124: -0.24 -3.38 0.68; Ga 43: -2.99 -1.70 -0.81; Zn 64: 0.17 0.67 4.00; O 164: 2.79 0.60 -2.32; O 144: 0.69 -1.92 -3.08; Zn 53: 3.47 3.09 0.89; O 166: 1.72 3.04 -2.59; O 159: 2.27 4.30 -0.08; O 134: 0.18 4.28 2.48", "about_this_form": ["In r²SCAN this form's highest filled level lies over the conduction edge or within 0.3 eV of it, so in a larger cell the band may take its electrons.", "Its H is bonded as at charge +1, and metals nearby trap the two further electrons. Except in Ga-rich films with no In, such forms nearly always lie over their site's form at +1 in HSE06, even with the Fermi level at the conduction edge."], "nuclei": [{"nucleus": "²H of atom 167", "is": "an H on metal", "neighbours_(and_how_many_O_each_metal_has)": "Zn at 1.66 Å (3 O), In at 2.12 Å (4 O); nearest O at 2.50 and 2.57 Å", "C_Q_MHz": {"r²SCAN": 0.056, "LAK": 0.058, "HSE06": 0.059}, "η": {"r²SCAN": 0.11, "LAK": 0.12, "HSE06": 0.11}}, {"nucleus": "¹⁷O of atom 159", "is": "the most changed O within 4 Å", "neighbours_(and_how_many_O_each_metal_has)": "Ga at 1.80 Å (4 O), Zn at 1.96 Å (4 O), Zn at 1.99 Å (5 O)", "from_the_defect_Å": 3.98, "in_the_perfect_film": "Ga at 1.86 Å (4 O), Zn at 2.27 Å (5 O), In at 2.27 Å (5 O), In at 2.30 Å (6 O)", "moved_from_there_Å": 1.2, "in_the_perfect_film_in_r²SCAN": {"C_Q_MHz": -3.1, "η": 0.7}, "C_Q_MHz": {"r²SCAN": -4.61, "LAK": -4.34, "HSE06": -4.81}, "η": {"r²SCAN": 0.86, "LAK": 0.83, "HSE06": 0.87}}, {"nucleus": "⁶⁷Zn of atom 63", "is": "the nearest metal to an H on metal", "neighbours": "O at 1.97, 1.99 and 2.02 Å; H at 1.66 Å; nearest metal Zn at 3.02 Å", "from_the_defect_Å": 1.66, "in_the_perfect_film": "O at 1.91, 1.98, 2.02 and 2.07 Å; nearest metal Zn at 2.95 Å", "moved_from_there_Å": 0.16, "in_the_perfect_film_in_r²SCAN": {"C_Q_MHz": -23.9, "η": 0.46}, "C_Q_MHz": {"r²SCAN": 14.1, "LAK": 14.6, "HSE06": 14.6}, "η": {"r²SCAN": 0.27, "LAK": 0.24, "HSE06": 0.25}}, {"nucleus": "¹¹⁵In of atom 4", "is": "a metal with a share of the trapped electrons", "neighbours": "O at 2.09, 2.17 and 2.18 Å; nearest metal In at 2.84 Å", "from_the_defect_Å": 2.15, "in_the_perfect_film": "O at 2.06, 2.09, 2.12, 2.13 and 2.27 Å; nearest metal Zn at 3.04 Å", "moved_from_there_Å": 0.25, "s_electrons_gained_in_r²SCAN": 0.18, "in_the_perfect_film_in_r²SCAN": {"C_Q_MHz": -229, "η": 0.36}, "C_Q_MHz": {"r²SCAN": 321, "LAK": 324, "HSE06": 338}, "η": {"r²SCAN": 0.7, "LAK": 0.76, "HSE06": 0.74}}, {"nucleus": "¹¹⁵In of atom 10", "is": "a metal with a share of the trapped electrons", "neighbours": "O at 2.22, 2.27, 2.34 and 2.39 Å; H at 2.12 Å; nearest metal In at 2.84 Å", "from_the_defect_Å": 1.73, "in_the_perfect_film": "O at 2.07, 2.20, 2.21, 2.24, 2.25 and 2.30 Å; nearest metal Ga at 3.06 Å", "moved_from_there_Å": 0.33, "s_electrons_gained_in_r²SCAN": 0.11, "in_the_perfect_film_in_r²SCAN": {"C_Q_MHz": 237, "η": 0.61}, "C_Q_MHz": {"r²SCAN": -194, "LAK": -205, "HSE06": -210}, "η": {"r²SCAN": 0.92, "LAK": 0.83, "HSE06": 0.91}}], "other_atoms_within_4_Å": {"columns": "the atom (and its neighbours), its distance from the defect in Å, C_Q in MHz in the perfect film in r²SCAN, the same here in r²SCAN, LAK and HSE06, and η here in r²SCAN", "rows": ["Zn 65 (4 O, was 5 O) 2.37 12.1 24.2 24.6 24.2 0.61", "O 76 (InZn3) 2.48 2.65 -3.46 -3.28 -3.54 0.72", "O 122 (In2Ga) 2.50 4.01 5.42 5.14 5.66 0.11", "O 96 (InGaZn) 2.57 4.41 4.45 4.16 4.66 0.42", "O 157 (In2Zn2) 2.62 2.35 2.37 2.29 2.42 0.71", "O 163 (GaZn3) 2.70 -2.42 -2.80 -2.67 -2.91 0.63", "In 20 (5 O) 2.86 -244 -298 -297 -315 0.22", "O 145 (In2Ga2, was In2Ga) 2.99 -2.93 -3.57 -3.45 -3.69 0.43", "O 81 (In2Ga) 3.10 5.47 5.16 4.71 5.41 0.51", "O 158 (Ga2Zn2, was GaZn2) 3.17 4.76 1.95 1.84 1.97 0.57", "Ga 41 (4 O) 3.43 -15.3 -17.7 -17.6 -18.5 0.37", "O 124 (In2Zn) 3.46 5.46 5.76 5.40 5.98 0.36", "Ga 43 (4 O) 3.53 -22.6 -30.3 -30.5 -31.6 0.96", "Zn 64 (5 O) 3.58 -14.2 -16.2 -16.6 -16.8 0.71", "O 164 (In4) 3.68 0.94 1.52 -1.54 1.61 0.96", "O 144 (In2Zn, was In3Zn) 3.69 -2.62 4.71 4.36 4.95 0.71", "Zn 53 (4 O) 3.89 -26.9 12.4 12.8 12.7 0.40", "O 166 (In2Ga2) 3.97 -2.40 -2.54 -2.42 -2.64 0.69", "O 134 (InZn3) 3.99 -2.58 -2.49 -2.40 -2.59 0.81"]}, "run_times": ["r²SCAN ground state, with core levels and field gradients, in VASP, 2 runs (168 atoms): 799 to 818 s each on 16 vCPUs (AMD EPYC).", "LAK ground state, with core levels and field gradients, in VASP (168 atoms): 827 s on 16 vCPUs (Intel Xeon).", "HSE06 ground state, with core levels and field gradients, in VASP (168 atoms): 2,557 s on 16 vCPUs (AMD EPYC)."]}